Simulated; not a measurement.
{"formula": "LiLaO2", "space_group": "P2_1/c", "property": "Bader charges", "method": {"name": "r²SCAN, with Bader's analysis of the density", "program": "our DFT code", "known_error": "In our tests on over 100 crystals, our DFT code's and VASP's mean charges of an element differed by 0.01 e in the median, and by about 0.3 e at most, in perchlorates, where our DFT code's match a calculation with all the electrons."}, "notes": ["A Bader charge is not an oxidation state: in a salt it's usually smaller, and in an alloy it also counts how the atoms share the space.", "Our own script averages the atoms' charges, and gives any maximum of the density on a bond between two like atoms of a non-metal or metalloid to those atoms.", "The remaining notes are on the crystal's structure and ground state.", "The gap in r²SCAN is typically 20 to 30% too narrow, by our tests."], "structure": {"cell": {"a": 5.858, "b": 6.205, "c": 5.891, "beta": 101.9}, "sites": [["Li", "4e", 0.167, 0.1431, 0.1948], ["La", "4e", 0.298, 0.5709, 0.1988], ["O", "4e", 0.0748, 0.6293, 0.7979], ["O", "4e", 0.4072, 0.239, 0.9857]], "relaxed_in": "r²SCAN", "starting_structure": "a calculated one from the Materials Project"}, "values": {"mean_charges_e": {"Li": 0.88, "La": 2.06, "O": -1.47}, "mean_basin_volumes_Å3": {"Li": 3.1, "La": 18.3, "O": 15.5}}, "ground_state": {"method": "r²SCAN", "program": "our DFT code", "energy_above_hull_meV_per_atom": 10, "magnetic_order": "none"}, "run_times": {"this_property": ["Our DFT code, r²SCAN single point with Bader charges (16 atoms, 180 k-points): 8 s on 16 vCPUs (AMD EPYC)."]}}